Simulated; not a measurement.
{"formula": "CaScPd2Ga2", "space_group": "P-3m1", "property": "Bader charges", "method": {"name": "r²SCAN, with Bader's analysis of the density", "program": "our DFT code", "known_error": "In our tests on over 100 crystals, our DFT code's and VASP's mean charges of an element differed by 0.01 e in the median, and by about 0.3 e at most, in perchlorates, where our DFT code's match a calculation with all the electrons."}, "notes": ["A Bader charge is not an oxidation state: in a salt it's usually smaller, and in an alloy it also counts how the atoms share the space.", "Our own script averages the atoms' charges, and gives any maximum of the density on a bond between two like atoms of a non-metal or metalloid to those atoms.", "Electrons between the atoms, as in an electride, count as an atom's unless the density has a maximum there."], "structure": {"cell": {"a": 4.397, "c": 6.985}, "sites": [["Ca", "1a", 0, 0, 0], ["Sc", "1b", 0, 0, 0.5], ["Pd", "2d", "1/3", "2/3", 0.301], ["Ga", "2d", "1/3", "2/3", 0.7077]], "relaxed_in": "r²SCAN", "starting_structure": "a calculated one from the Alexandria database"}, "values": {"mean_charges_e": {"Ca": 1.43, "Sc": 1.6, "Pd": -1.27, "Ga": -0.24}, "mean_basin_volumes_Å3": {"Ca": 14.6, "Sc": 10.9, "Pd": 25.6, "Ga": 20.1}}, "ground_state": {"method": "r²SCAN", "program": "our DFT code", "energy_above_hull_meV_per_atom": 14, "magnetic_order": "none"}, "run_times": {"this_property": ["Our DFT code, r²SCAN single point with Bader charges (6 atoms, 847 k-points): 19 s on 4 vCPUs (AMD EPYC)."]}}